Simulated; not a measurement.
{"material": "amorphous Fe₄₀B₃₅Co₂₅", "nominal_atomic_percent": {"B": 35.0, "Co": 25.0, "Fe": 40.0}, "how_its_cells_were_made": "The learned potential PET-OMat-S 1.0 cooled 4 melts of about 100 atoms (starting temperature 2400 to 2700 K) at 67 to 73 K/ps, with its pressure corrected to DFT's, to 45% of their starting temperature, and then to 300 K in a few ps. VASP, in r²SCAN at one k-point, with collinear spin from a ferromagnetic start, then relaxed each glass's atoms and volume at 0 K. So fast a quench leaves more disorder than a real glass has, and the composition may really crystallise or unmix.", "cell": "Number 1 of 4. One cell's values scatter about the glass's.", "atoms_in_the_cell": {"B": 35, "Co": 25, "Fe": 40}, "structure": {"method": "A learned potential's quench, relaxed in r²SCAN by VASP.", "cubic_cell_side_angstrom": 9.754, "positions_angstrom": {"B": [[0.63, 6.96, 0.51], [8.57, 4.93, 6.07], [8.12, 3.42, 7.15], [1.64, 1.04, 9.13], [0.61, 6.32, 3.58], [5.11, 4.89, 7.93], [4.52, 1.27, 3.38], [7.15, 2.13, 0.51], [9.29, 0.53, 3.31], [1.89, 3.85, 3.51], [3.4, 9.28, 6.14], [2.32, 3.87, 8.2], [7.33, 7.92, 3.44], [3.47, 3.7, 4.21], [4.95, 8.66, 6.87], [4.09, 1.26, 1.66], [6.77, 7.23, 9.06], [8.76, 2.0, 4.13], [3.58, 8.13, 1.7], [5.09, 4.23, 1.35], [7.65, 6.06, 0.36], [7.54, 0.26, 6.44], [7.11, 0.71, 1.52], [0.3, 8.1, 6.13], [1.59, 5.24, 9.14], [5.19, 1.78, 8.21], [1.12, 1.69, 5.91], [1.07, 3.12, 2.15], [6.11, 2.77, 7.05], [4.17, 6.33, 8.65], [6.04, 6.33, 5.41], [3.56, 7.83, 3.43], [6.93, 8.96, 0.38], [9.45, 4.01, 1.42], [1.05, 9.53, 3.45]], "Co": [[1.94, 8.29, 4.86], [9.66, 4.4, 3.42], [3.13, 9.62, 0.5], [8.35, 9.01, 2.02], [4.67, 9.36, 4.55], [7.51, 2.08, 5.76], [2.05, 2.12, 7.57], [1.51, 9.58, 6.99], [6.69, 8.94, 8.02], [0.52, 6.02, 5.58], [5.46, 7.07, 3.67], [9.42, 5.32, 9.74], [5.52, 0.82, 6.45], [9.38, 0.38, 5.37], [5.57, 0.79, 0.15], [5.82, 3.34, 9.3], [2.8, 5.61, 7.35], [5.64, 6.76, 7.36], [9.53, 3.25, 5.52], [2.96, 0.04, 2.95], [5.27, 4.62, 3.43], [7.82, 6.05, 4.34], [9.51, 1.79, 7.53], [8.6, 7.76, 9.53], [4.17, 3.25, 7.25]], "Fe": [[1.05, 8.85, 9.5], [7.25, 1.53, 8.17], [5.26, 2.59, 4.77], [1.56, 5.25, 1.68], [4.32, 5.02, 5.62], [2.06, 3.81, 5.73], [1.55, 7.79, 2.25], [3.51, 4.62, 9.68], [7.08, 0.62, 3.84], [7.31, 4.33, 1.5], [1.15, 0.94, 1.53], [8.53, 3.2, 9.28], [4.11, 6.12, 1.93], [9.01, 9.15, 7.61], [6.61, 7.23, 1.61], [3.51, 2.23, 9.61], [8.85, 0.63, 9.74], [9.31, 8.07, 4.11], [0.75, 6.99, 7.96], [2.67, 6.97, 0.13], [4.89, 8.09, 9.65], [6.56, 4.52, 6.1], [7.55, 5.19, 8.21], [2.63, 5.81, 3.98], [3.36, 3.3, 2.14], [8.95, 6.52, 2.09], [6.66, 8.37, 5.45], [5.69, 5.69, 0.01], [1.09, 1.94, 3.86], [3.72, 0.43, 8.01], [5.84, 2.34, 2.17], [0.35, 4.39, 7.57], [3.15, 1.45, 5.31], [5.38, 9.24, 2.2], [7.41, 3.58, 3.86], [3.1, 7.91, 7.71], [1.16, 3.07, 0.06], [8.69, 2.12, 2.03], [8.15, 6.96, 6.68], [4.01, 7.3, 5.53]]}}, "density": {"method": "The volume that VASP's r²SCAN gave after the learned potential's quench.", "known_error": "Against 31 measured amorphous metals it was 3% high on average, and its root-mean-square error in a change was 9%.", "g_per_cm3": 7.31}}